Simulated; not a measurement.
{"formula": "Y4Co3Al16", "space_group": "P4/mmm", "property": "relaxed structure and formation energy", "method": {"name": "r²SCAN", "program": "dft", "known_error": "On alloys and other crystals with few anions or none in our tests, it missed measured formation enthalpies by 0.05 eV per atom and volumes by 1.5% on average. Its competing phases and elements may have used any of our builds. Put on one zero, their energies agreed within 0.13 meV per atom in nine of ten, but about one magnetic run in fifty ended in another state."}, "notes": ["A learned potential took the relaxation's first steps, and DFT finished it. No distortion of lower symmetry was looked for, except any that an order of spins or orbitals brings, so the crystal may be unstable against one.", "The hull is built from a list of measured and predicted phases of these elements, in the same method. Most of those were relaxed by a learned potential and then loosely by DFT, which in a few left the potential's cell as it was.", "In our tests the cohesive energies of 22 transition metals missed by 0.4 eV per atom on average, and a compound carries its elements' errors in proportion.", "The states at the Fermi level are averaged over about 0.1 eV.", "A label such as Co1 counts that element's sites, in the structure's order.", "The formation energy is relative to hcp Y (ferromagnetic in r²SCAN, unlike the real metal; the moments lower that metal by about 40 meV per Y atom), ferromagnetic fcc Co (lower in r²SCAN than its usual form) and fcc Al.", "Our list of phases has no other structure of this formula, so none was compared.", "r²SCAN puts the magnetic metals Cr, Fe and Co too low in energy beside many of their compounds, so one that has been made can seem unstable, most of all where that element is among its competing phases. In our tests, the formation energies of CoSb, Co₂P, Zr₂Co, HfCo₂, FeGe, FeSi and Cr₃Si lay about 0.1 to 0.2 eV per atom above measured ones, but those of Pt's alloys with Cr or Fe (CrPt₃, FePt, FePt₃ and Fe₃Pt) lay about as far below."], "structure": {"cell": {"a": 5.995, "c": 11.119}, "sites": [["Y", "4i", 0, 0.5, 0.193], ["Co", "1a", 0, 0, 0], ["Co", "2e", 0, 0.5, 0.5], ["Al", "2g", 0, 0, 0.2136], ["Al", "2h", 0.5, 0.5, 0.1927], ["Al", "4j", 0.2756, 0.2756, 0], ["Al", "8r", 0.2495, 0.2495, 0.3853]], "relaxed_in": "r²SCAN", "before_relaxation": {"source": "a calculated one from the Alexandria database", "space_group": "P4/mmm", "cell": {"a": 6.023, "c": 11.186}, "sites": [["Y", "4i", 0, 0.5, 0.1931], ["Co", "1a", 0, 0, 0], ["Co", "2e", 0, 0.5, 0.5], ["Al", "2g", 0, 0, 0.2142], ["Al", "2h", 0.5, 0.5, 0.1931], ["Al", "4j", 0.2757, 0.2757, 0], ["Al", "8r", 0.2493, 0.2493, 0.385]]}}, "values": {"formation_energy_eV_per_atom": -0.478, "energy_above_hull_meV_per_atom": 16, "cohesive_energy_eV_per_atom": 4.31, "band_gap_eV": 0.0, "states_at_fermi_level_per_eV_per_atom": 0.21, "unenhanced_sommerfeld_coefficient_mJ_per_K2_per_mol_of_atoms": 0.49, "density_g_per_cm3": 4.01, "volume_Å3_per_atom": 17.37, "magnetic_order": "none", "dimensions_of_bonding": 3, "is_polar": false, "nearest_neighbours_Å": {"Co–Al": 2.34, "Al–Al": 2.55, "Y–Al": 3.0}, "neighbours": {"Y": "12 Al (2 at 3.00, 6 at 3.01 and 4 at 3.02 Å)", "Co1": "6 Al (4 at 2.34 and 2 at 2.38 Å) [octahedron]", "Co2": "8 Al at 2.47 Å [cube]", "Al1 and Al3": "1 Co at 2.34 to 2.38 Å, 4 Al at 2.69 to 2.87 Å and 4 Y at 3.01 to 3.02 Å", "Al2": "8 Al (4 at 2.87 and 4 at 3.02 Å) and 4 Y at 3.00 Å [cuboctahedron]", "Al4": "2 Co at 2.47 Å, 7 Al at 2.55 to 3.02 Å and 2 Y at 3.01 Å"}, "shortest_distances_of_other_pairs_Å": {"Y–Co": 3.41}, "lowest_mixture_of_other_formulas": [{"formula": "Y2Co3Al9", "space_group": "Cmcm", "share_of_atoms": 0.473, "formation_energy_eV_per_atom": -0.534, "structure_is_from": "the Materials Project"}, {"formula": "YAl3", "space_group": "P6_3/mmc", "share_of_atoms": 0.425, "formation_energy_eV_per_atom": -0.468, "structure_is_from": "the Materials Project"}, {"formula": "Co2Al5", "space_group": "P6_3/mmc", "share_of_atoms": 0.101, "formation_energy_eV_per_atom": -0.408, "structure_is_from": "the Materials Project"}], "energy_above_that_mixture_meV_per_atom": 16}, "notes_on_the_results": {"notes": ["The relaxed crystal is itself among the listed phases, one built by analogy with a form of Y₄Co₃Ga₁₆.", "No lower state came from starting with parallel or opposed spins."]}, "run_times": {"relaxation_and_ground_state": ["The learned potential PET-OMat, first guess at the structure, which DFT may not use (23 atoms): 9 s on 4 vCPUs (Intel Xeon).", "r²SCAN single point, 3 runs (23 atoms): from 16 s (100 k-points, light settings) to 20 s (32 k-points, spin-polarised) on 4 vCPUs (AMD EPYC), summing to 53 s.", "r²SCAN single point, 9 runs: from 8 s (23 atoms, 100 k-points, spin-polarised, light settings) to 47 s (46 atoms, 54 k-points, spin-polarised, light settings) on 16 vCPUs (AMD EPYC), summing to 2.8 min.", "r²SCAN relaxation (23 atoms, 100 k-points, 5 steps): 14 s on 16 vCPUs (AMD EPYC).", "r²SCAN single point with band energies (23 atoms, 128 k-points, bands at 65 k-points): 15 s on 16 vCPUs (AMD EPYC).", "Together these used 57 vCPU-minutes."]}}